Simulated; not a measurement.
{"formula": "EuPt2Si2", "space_group": "I4/mmm", "property": "plasma frequency and Fermi velocity", "method": {"name": "r²SCAN", "program": "The DFT code and BoltzTraP2 26.3.1", "known_error": "In our tests on 28 metals, its plasma frequencies missed the measured ones by 13% in the median and were mostly too high, most of all in the magnets Fe and FeSn, at 1.7 and 2.6 times the measured."}, "notes": ["BoltzTraP2 interpolated the bands from 720 irreducible k-points. The sums over the Fermi surface are at 300 K, without spin–orbit coupling. The plasma frequency is Drude's, unscreened. All electrons are taken to have one mean free path λ, which isn't calculated. Correlations that make electrons heavier are left out.", "These are the figures of the magnetic order that is given, and can change much with that order.", "The remaining notes are on the crystal's structure and ground state.", "A real form can lie above another if it is made at high pressure or temperature. DFT can also misrank two forms, as r²SCAN puts rutile above anatase, and hcp Co above bcc.", "r²SCAN puts Eu's filled 4f levels too high, which narrows the gap of a compound of divalent Eu or closes it, and its volume can be 5% too small. It also binds trivalent Eu too weakly, by about 0.6 eV for each Eu atom beyond its usual error, in our test against measurement.", "r²SCAN can choose the wrong magnetic order in a metal."], "caution": "The crystal's structure or ground state is in some doubt; see the notes after the results.", "values": {"plasma_frequency_eV": 4.14, "rms_fermi_velocity_1e5_m_per_s": 4.22, "resistivity_times_mean_free_path_1e-16_ohm_m2": 13.4, "lowest_plasma_frequency_eV": 3.02, "highest_plasma_frequency_eV": 4.6, "resistivity_times_mean_free_path_along_best_axis_1e-16_ohm_m2": 11.0, "resistivity_times_mean_free_path_along_worst_axis_1e-16_ohm_m2": 24.0}, "structure": {"cell": {"a": 4.228, "c": 9.959}, "sites": [["Eu", "2a", 0, 0, 0], ["Pt", "4d", 0, 0.5, 0.25], ["Si", "4e", 0, 0, 0.3768]], "relaxed_in": "r²SCAN", "starting_structure": "a calculated one from the Materials Project"}, "ground_state": {"method": "r²SCAN", "program": "dft", "energy_above_hull_meV_per_atom": 73, "magnetic_order": "antiferromagnetic"}, "notes_on_the_results": {"notes": ["The plasma frequency is 4.60 eV in the ab plane and 3.02 along c, with a root mean square of 4.14. On their own k-mesh, these sums have 0.66 states per eV and atom at the Fermi level.", "The resistivity times λ is 11.0 × 10⁻¹⁶ Ω m² in the ab plane and 24.0 along c, with a harmonic mean of 13.4.", "The remaining notes are on the crystal's structure and ground state.", "The crystal lies 73 meV per atom above another structure of this formula, one built by analogy with a form of LaPt₂Si₂, in space group P4/nmm."]}, "run_times": {"this_property": ["r²SCAN single point with band energies, 8 runs (10 atoms, 486 k-points, spin-polarised): from 14 s (bands at 50 k-points) to 36 s (bands at 360 k-points) on 16 vCPUs (AMD EPYC), summing to 3.7 min.", "BoltzTraP2, band interpolation and Boltzmann transport, 4 runs (10 atoms, 24 bands): from 16 s (288 irreducible k-points) to 19 s (720 irreducible k-points) on 4 vCPUs (AMD EPYC), summing to 71 s.", "Together these used 63 vCPU-minutes."]}}